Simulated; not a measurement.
{"formula": "C8H4CuN4NiS4", "space_group": "P4_2/mmc", "property": "Bader charges", "method": {"name": "r²SCAN+rVV10, with Bader's analysis of the density", "program": "our DFT code", "known_error": "In our tests on over 100 crystals, our DFT code's and VASP's mean charges of an element differed by 0.01 e in the median, and by about 0.3 e at most, in perchlorates, where our DFT code's match a calculation with all the electrons."}, "notes": ["Sites are numbered by element in the order of the structure's list, and are given only where an element's atoms differ by 0.05 e or more.", "A Bader charge is not an oxidation state: in a salt it's usually smaller, and in an alloy it also counts how the atoms share the space.", "Our own script averages the atoms' charges, and gives any maximum of the density on a bond between two like atoms of a non-metal or metalloid to those atoms.", "Electrons between the atoms, as in an electride, count as an atom's unless the density has a maximum there.", "The remaining notes are on the crystal's structure and ground state.", "Without a U, r²SCAN+rVV10 can turn an insulating salt or complex with moments into a metal.", "r²SCAN+rVV10 can give a metal moments that are too large, or that the real one lacks, and can choose the wrong order."], "caution": "The crystal's structure or ground state is in some doubt; see the notes after the results.", "values": {"mean_charges_e": {"Cu": 1.07, "Ni": 0.56, "C": 0.43, "N": -1.3, "H": 0.12, "S": -0.08}, "charges_of_unlike_sites_e": {"C1": 0.5, "C2": 0.36}, "mean_basin_volumes_Å3": {"Cu": 11.0, "Ni": 15.5, "C": 9.6, "N": 12.5, "H": 5.8, "S": 26.8}}, "structure": {"cell": {"a": 6.797, "c": 16.152}, "sites": [["Cu", "2e", 0, 0, 0.25], ["Ni", "2c", 0, 0.5, 0], ["C", "8o", 0, 0.399, 0.3285], ["C", "8o", 0, 0.395, 0.1853], ["N", "8o", 0, 0.2961, 0.2569], ["H", "8o", 0, 0.3154, 0.3853], ["S", "8o", 0, 0.273, 0.0927]], "relaxed_in": "r²SCAN+rVV10", "starting_structure": "a measured one from the Crystallography Open Database"}, "ground_state": {"method": "r²SCAN+rVV10", "program": "our DFT code", "energy_above_hull_meV_per_atom": 255, "magnetic_order": "ferromagnetic", "kind_of_order_is_decided_in_this_method": false}, "notes_on_the_results": {"notes": ["The basins leave out 24% of the cell, where the density is under 0.001 electrons per bohr³.", "The remaining notes are on the crystal's structure and ground state.", "The magnetic order is undecided, since the lowest states are too close to rank with confidence.", "The ground state's Fermi level lies about 0.3 eV below a gap of about 0.7 eV, with 2 holes between them for every 44 atoms."]}, "run_times": {"this_property": ["Our DFT code, r²SCAN+rVV10 single point with Bader charges (44 atoms, 150 k-points, spin-polarised): 1.9 min on 16 vCPUs (AMD EPYC)."]}}